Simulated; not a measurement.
{"series": "Capture at the levels of Be_Si–Cl_C in 4H-SiC", "what_changes": "the charge", "about": "These values are gathered from the members' own records, and the series may have further members that aren't given here. A pair of members is compared in the methods that have both. The methods disagree on it if two put it in opposite orders, each by more than any stated margin, and it's otherwise too close to tell if one is within that margin. Signs are counted likewise. A percentage is null where the mean size is within the margin. Agreement between methods doesn't show that they're right.", "quantities": [{"quantity": "the level above the valence band, in eV", "methods_and_checks": ["DFT, in supercells of 120 to 224 sites, with the screened hybrid HSE06, r²SCAN with 1/ε∞ of exact exchange (DD-r²SCAN), the middle-range hybrid HISS and plain r²SCAN. Each has its own band edges and its own curves, along the line between the two charges' minima. A small v is a vacancy. HSE06's levels passed their lab check, missing 55 measured ones, mostly in Si, Ge and GaN, by 0.13 eV on average (10% of the gap), while HISS's and r²SCAN's failed it. HSE06's differences within a host missed by 0.14 eV, nearly their own mean size, its only three in oxides were about 0.4 eV too shallow, and no gate oxide or silicon nitride was checked."], "members": [{"member": "(+1/0)", "note": "It lies on the hexagonal site of C and the quasi-cubic site of Si. Its own record has further notes.", "HSE06": 2.57, "DD-r²SCAN": 2.64, "HISS": 2.92, "r²SCAN": 2.08}, {"member": "(0/-1)", "note": "It lies on the hexagonal site of C and the quasi-cubic site of Si. Its own record has further notes.", "HSE06": 2.85, "DD-r²SCAN": 3.03, "HISS": 3.26, "r²SCAN": 2.43}], "agreement": {"margin": 0.03, "all methods": {"on_each_member's_sign": {"agree": 2, "disagree": 0}, "on_each_pair's_order": {"disagree": 0}}, "DD-r²SCAN against HSE06": {"on_each_member's_sign": {"agree": 2, "disagree": 0}, "on_each_pair's_order": {"disagree": 0}, "mean_difference": 0.125, "mean_absolute_difference_as_percent_of_the_mean_size": 4.6, "mean_absolute_difference_in_changes_between_members_as_percent_of_their_mean_size": 39.3}, "HISS against HSE06": {"on_each_member's_sign": {"agree": 2, "disagree": 0}, "on_each_pair's_order": {"disagree": 0}, "mean_difference": 0.38, "mean_absolute_difference_as_percent_of_the_mean_size": 14.0, "mean_absolute_difference_in_changes_between_members_as_percent_of_their_mean_size": 21.4}, "r²SCAN against HSE06": {"on_each_member's_sign": {"agree": 2, "disagree": 0}, "on_each_pair's_order": {"disagree": 0}, "mean_difference": -0.455, "mean_absolute_difference_as_percent_of_the_mean_size": 16.8, "mean_absolute_difference_in_changes_between_members_as_percent_of_their_mean_size": 25.0}}}, {"quantity": "the mean of the two charges' relaxation energies, in eV", "methods_and_checks": ["DFT, in supercells of 120 to 224 sites, with the screened hybrid HSE06, r²SCAN with 1/ε∞ of exact exchange (DD-r²SCAN), the middle-range hybrid HISS and plain r²SCAN. Each has its own band edges and its own curves, along the line between the two charges' minima. A small v is a vacancy. These missed their lab check: 20 in HSE06, mostly in GaN, were too large by 0.17 eV on average (53% of their mean), as an offset and not a factor, though changes within a host were good to 28%."], "members": [{"member": "(+1/0)", "note": "It lies on the hexagonal site of C and the quasi-cubic site of Si. Its own record has further notes.", "HSE06": 0.56, "DD-r²SCAN": 0.67, "HISS": 0.69, "r²SCAN": 0.57}, {"member": "(0/-1)", "note": "It lies on the hexagonal site of C and the quasi-cubic site of Si. Its own record has further notes.", "HSE06": 0.47, "DD-r²SCAN": 0.52, "HISS": 0.56, "r²SCAN": 0.44}], "agreement": {"margin": 0.03, "all methods": {"on_each_member's_sign": {"agree": 2, "disagree": 0}, "on_each_pair's_order": {"disagree": 0}}, "DD-r²SCAN against HSE06": {"on_each_member's_sign": {"agree": 2, "disagree": 0}, "on_each_pair's_order": {"disagree": 0}, "mean_difference": 0.08, "mean_absolute_difference_as_percent_of_the_mean_size": 15.5, "mean_absolute_difference_in_changes_between_members_as_percent_of_their_mean_size": 66.7}, "HISS against HSE06": {"on_each_member's_sign": {"agree": 2, "disagree": 0}, "on_each_pair's_order": {"disagree": 0}, "mean_difference": 0.11, "mean_absolute_difference_as_percent_of_the_mean_size": 21.4, "mean_absolute_difference_in_changes_between_members_as_percent_of_their_mean_size": 44.4}, "r²SCAN against HSE06": {"on_each_member's_sign": {"agree": 2, "disagree": 0}, "on_each_pair's_order": {"disagree": 0}, "mean_difference": -0.01, "mean_absolute_difference_as_percent_of_the_mean_size": 3.9, "mean_absolute_difference_in_changes_between_members_as_percent_of_their_mean_size": 44.4}}}, {"quantity": "the classical barrier to capturing an electron, in eV, where the level is in the gap and the curves give one under 2.5", "methods_and_checks": ["DFT, in supercells of 120 to 224 sites, with the screened hybrid HSE06, r²SCAN with 1/ε∞ of exact exchange (DD-r²SCAN), the middle-range hybrid HISS and plain r²SCAN. Each has its own band edges and its own curves, along the line between the two charges' minima. A small v is a vacancy. These missed their lab check: half of 16 in HSE06 were 0.12 to 2.3 eV where the measured activation energy is under 0.09, so a high one doesn't show that the real capture is slow."], "members": [{"member": "(+1/0)", "note": "It lies on the hexagonal site of C and the quasi-cubic site of Si. Its own record has further notes. HSE06's and r²SCAN's rest on an extended curve. In HISS the carrier moves to other atoms on the way to the conduction band, and the curves follow it.", "HSE06": 0.03, "HISS": 0.08, "r²SCAN": 0.0}, {"member": "(0/-1)", "note": "It lies on the hexagonal site of C and the quasi-cubic site of Si. Its own record has further notes.", "HSE06": 0.01, "DD-r²SCAN": 0.0, "HISS": 0.0, "r²SCAN": 0.03}], "agreement": {"margin": 0.03, "all methods": {"on_each_member's_sign": {"agree": 0, "disagree": 0, "too_close_to_tell": 2}, "on_each_pair's_order": {"agree": 0, "disagree": 0}}, "HISS against HSE06": {"on_each_member's_sign": {"agree": 0, "disagree": 0, "too_close_to_tell": 2}, "on_each_pair's_order": {"agree": 0, "disagree": 0}, "mean_difference": 0.02, "mean_absolute_difference_as_percent_of_the_mean_size": null, "mean_absolute_difference_in_changes_between_members_as_percent_of_their_mean_size": null}, "r²SCAN against HSE06": {"on_each_member's_sign": {"agree": 0, "disagree": 0, "too_close_to_tell": 2}, "on_each_pair's_order": {"agree": 0, "disagree": 0}, "mean_difference": -0.005, "mean_absolute_difference_as_percent_of_the_mean_size": null, "mean_absolute_difference_in_changes_between_members_as_percent_of_their_mean_size": null}}}, {"quantity": "the classical barrier to capturing a hole, in eV, where the level is in the gap and the curves give one under 2.5", "methods_and_checks": ["DFT, in supercells of 120 to 224 sites, with the screened hybrid HSE06, r²SCAN with 1/ε∞ of exact exchange (DD-r²SCAN), the middle-range hybrid HISS and plain r²SCAN. Each has its own band edges and its own curves, along the line between the two charges' minima. A small v is a vacancy. These missed their lab check: half of 16 in HSE06 were 0.12 to 2.3 eV where the measured activation energy is under 0.09, so a high one doesn't show that the real capture is slow."], "members": [{"member": "(+1/0)", "note": "It lies on the hexagonal site of C and the quasi-cubic site of Si. Its own record has further notes. HSE06's, DD-r²SCAN's and HISS's rest on an extended curve."}, {"member": "(0/-1)", "note": "It lies on the hexagonal site of C and the quasi-cubic site of Si. Its own record has further notes. HSE06's is over 2.5. r²SCAN's rests on an extended curve."}]}]}